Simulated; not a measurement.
{"formula": "LaCoSn2", "space_group": "Cmcm", "property": "relaxed structure and formation energy", "method": {"name": "r²SCAN", "program": "dft", "known_error": "On magnetic metals in our tests, it missed measured formation enthalpies by 0.08 eV per atom and volumes by 2% on average. Its competing phases and elements may have used any of our builds. Put on one zero, their energies agreed within 0.13 meV per atom in nine of ten, but about one magnetic run in fifty ended in another state."}, "notes": ["A learned potential took the relaxation's first steps, and DFT finished it. No distortion of lower symmetry was looked for, except any that an order of spins or orbitals brings, so the crystal may be unstable against one.", "The values with spin–orbit coupling rest on a further run, with no atom moved and the spins started along c. All the others leave it out.", "The hull is built from a list of measured and predicted phases of these elements, in the same method. Most of those were relaxed by a learned potential and then loosely by DFT, which in a few left the potential's cell as it was.", "In our tests the cohesive energies of 22 transition metals missed by 0.4 eV per atom on average, and a compound carries its elements' errors in proportion.", "The states at the Fermi level are averaged over about 0.1 eV.", "A label such as La1 counts that element's sites, in the structure's order.", "The formation energy is relative to double hcp La, ferromagnetic fcc Co (lower in r²SCAN than its usual form) and grey Sn.", "r²SCAN puts the magnetic metals Cr, Fe and Co too low in energy beside many of their compounds, so one that has been made can seem unstable, most of all where that element is among its competing phases. In our tests, the formation energies of CoSb, Co₂P, Zr₂Co, HfCo₂, FeGe, FeSi and Cr₃Si lay about 0.1 to 0.2 eV per atom above measured ones, but those of Pt's alloys with Cr or Fe (CrPt₃, FePt, FePt₃ and Fe₃Pt) lay about as far below. r²SCAN puts grey tin, the reference for Sn, about 0.1 eV per atom too far below white tin, the metal (against the real difference in Mehl et al., arXiv:2010.07168). So a metal's formation energy can be about 0.1 eV too high for each Sn atom, as our fit to measured intermetallics also finds, with a wide scatter. That changes its energy above the hull only where elemental Sn is a competing phase.", "r²SCAN can give a metal moments that are too large, or that the real one lacks, and can choose the wrong order."], "caution": "Some of these results are doubtful; see the notes after them.", "structure": {"cell": {"a": 4.561, "b": 17.299, "c": 9.504}, "sites": [["La", "4a", 0, 0, 0], ["La", "4c", 0, 0.2058, 0.25], ["Co", "8f", 0, 0.3552, 0.5031], ["Sn", "4c", 0, 0.4094, 0.25], ["Sn", "4c", 0, 0.5763, 0.25], ["Sn", "8f", 0, 0.1961, 0.5854]], "relaxed_in": "r²SCAN", "before_relaxation": {"source": "a guess, made by putting other elements into another crystal's structure, and relaxing or resizing it with learned potentials", "space_group": "Cmcm", "cell": {"a": 4.577, "b": 17.088, "c": 9.519}, "sites": [["La", "4a", 0, 0, 0], ["La", "4c", 0, 0.2071, 0.25], ["Co", "8f", 0, 0.354, 0.5035], ["Sn", "4c", 0, 0.4084, 0.25], ["Sn", "4c", 0, 0.5765, 0.25], ["Sn", "8f", 0, 0.1957, 0.5844]]}}, "values": {"formation_energy_eV_per_atom": -0.459, "energy_above_hull_meV_per_atom": 86, "cohesive_energy_eV_per_atom": 4.25, "band_gap_eV": 0.0, "states_at_fermi_level_per_eV_per_atom": 0.41, "unenhanced_sommerfeld_coefficient_mJ_per_K2_per_mol_of_atoms": 0.96, "density_g_per_cm3": 7.71, "volume_Å3_per_atom": 23.43, "magnetic_order": "antiferromagnetic", "kind_of_order_is_decided_in_this_method": true, "net_moment_μB_per_formula_unit": 0.0, "formation_energy_with_spin_orbit_eV_per_atom": -0.461, "band_gap_with_spin_orbit_eV": 0.0, "states_at_fermi_level_with_spin_orbit_per_eV_per_atom": 0.41, "dimensions_of_bonding": 3, "is_polar": false, "nearest_neighbours_Å": {"Co–Sn": 2.58, "La–Sn": 3.19, "La–Co": 3.39}, "neighbours": {"La1": "4 Co at 3.39 Å and 10 Sn (2 at 3.49, 4 at 3.55 and 4 at 3.65 Å)", "La2": "9 Sn at 3.19 to 3.52 Å and 6 Co (4 at 3.44 and 2 at 3.53 Å)", "Co": "5 Sn at 2.58 to 2.86 Å and 5 La (2 at 3.39, 2 at 3.44 and 1 at 3.53 Å)", "Sn1": "2 Co at 2.58 Å (137° apart), 5 Sn (1 at 2.89 and 4 at 3.31 Å) and 5 La (1 at 3.52 and 4 at 3.65 Å) [distorted cuboctahedron]", "Sn2": "2 Co at 2.63 Å, 1 Sn at 2.89 Å and 6 La (2 at 3.20 and 4 at 3.55 Å)", "Sn3": "3 Co (2 at 2.59 and 1 at 2.86 Å), 5 Sn (1 at 3.13, 2 at 3.31 and 2 at 3.36 Å) and 4 La (1 at 3.19, 2 at 3.24 and 1 at 3.49 Å)"}, "lowest_mixture_of_other_formulas": [{"formula": "La3Sn5", "space_group": "Fdd2", "share_of_atoms": 0.4, "formation_energy_eV_per_atom": -0.801, "structure_is_by_analogy": true}, {"formula": "La2Sn5", "space_group": "Cmmm", "share_of_atoms": 0.35, "formation_energy_eV_per_atom": -0.641, "structure_is_from": "the Materials Project"}, {"formula": "Co", "share_of_atoms": 0.25}], "energy_above_that_mixture_meV_per_atom": 86}, "notes_on_the_results": {"notes": ["Another structure of this formula, one built by analogy with a form of LaNiSn₂, in space group Cmcm too but with its atoms arranged differently, lies 61 meV per atom below the crystal. That structure has a formation energy of −0.520 eV per atom and 23.9 Å³ per atom, and is listed with 8 atoms in its primitive cell. On its own mesh of k-points, that structure's gap is zero in r²SCAN.", "The relaxed crystal is itself among the listed phases, one built by analogy with a form of LaRhSn₂.", "In its magnetic order, a distortion shifts atoms by up to 0.03 Å, which is averaged out in the structure that is given."]}, "run_times": {"relaxation_and_ground_state": ["The learned potential PET-OMat, first guess at the structure, which DFT may not use (16 atoms): 8 s on 4 vCPUs (AMD EPYC).", "r²SCAN single point, 3 runs (16 atoms): from 28 s (80 k-points, light settings) to 45 s (45 k-points, spin-polarised) on 4 vCPUs (Intel Xeon), summing to 1.7 min.", "r²SCAN single point, 16 runs (spin-polarised): from 11 s (16 atoms, 80 k-points, light settings) to 2.0 min (16 atoms, 270 k-points) on 16 vCPUs, summing to 9.2 min.", "r²SCAN relaxation, 5 runs (spin-polarised): from 26 s (16 atoms, 120 k-points, 5 steps) to 78 s (32 atoms, 60 k-points, 6 steps) on 16 vCPUs, summing to 3.5 min.", "r²SCAN single point (16 atoms, 80 k-points, spin-polarised, light settings): 2.0 min on 16 vCPUs (AMD EPYC).", "r²SCAN single point with band energies (32 atoms, 126 k-points, bands at 112 k-points, spin-polarised): 1.8 min on 16 vCPUs (AMD EPYC).", "r²SCAN single point with density of states (32 atoms, 30 k-points, 240-point k-mesh for the density of states, spin-polarised): 2.2 min on 16 vCPUs (AMD EPYC).", "r²SCAN+SOC single point with density of states (32 atoms, 30 k-points, 240-point k-mesh for the density of states): 51 min on 16 vCPUs (AMD EPYC).", "Together these used 19 vCPU-hours."]}}